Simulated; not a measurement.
{"guest": "O", "face": "ε-TaN(10-11)", "about": "O in place of N, from the face inwards. That bears on whether it gathers at the face of a growing film of TaN, or is buried in it. The face was cut from the crystal with a = 5.21, c = 2.91 Å, with N outermost.", "method": "Plane-wave PAW DFT in VASP 6.6.1, with its usual datasets at 450 eV. rev-vdW-DF2 made the structures, from the proposals of the learned potential PET-MAD. RPBE, BEEF-vdW and r²SCAN+rVV10 are single points on those, with all lengths scaled to each one's own lattice. The face is an ideal one, in a small cell with no other defect, and energies are electronic unless they say otherwise. The slab is Ta45N45, 11.6 Å thick with its lowest 33 atoms held, in a cell of 0.84 nm² by 25.2 Å. Its k-mesh is 2×2 shifted for structures and 4×4 shifted for energies, which are extrapolated from a Gaussian smearing of 0.2 eV, and have a dipole correction. The slab's runs have no spin, and each state was tested for a magnet from one start in rev-vdW-DF2. Against rev-vdW-DF2's, lengths are +0.8% in RPBE, +0.4% in BEEF-vdW, -0.2% in r²SCAN+rVV10. The guest is counted from H2O less H2, in the gas, and the atom that it replaces from NH3 less 3/2 H2, in the gas, which needn't be in equilibrium with this compound.", "search": "One N atom was replaced in each of 4 of its planes. At each site, PET-MAD relaxed 32 starts up to 1.5 Å off the site, and DFT the lowest one or two that stayed within 2.4 Å of it and left the other atoms on theirs. Any structure in which whole planes of the film had slid was set aside, even if lower, since these values are for the unfaulted film. The guest may be lower between the atoms, on top of the face, or where a neighbour has filled the site, none of which is sought here, and nor is any barrier.", "known_errors": ["Our check against measurements, mostly quoted ones, had only lone atoms in pure metals, with no halogen and only two on a lattice site. It added the interstitials' zero-point energies. For the deepest H's energy against the enthalpy of solution in the bulk, in 14 cases (H), rev-vdW-DF2 was off by a mean 0.11 eV (24% of their mean size), and by 21% in the changes between them, which met our mark. The first figure is 42% in RPBE, 52% in BEEF-vdW and 23% in r²SCAN+rVV10. For the face's state against the deepest, beside the enthalpy of segregation, in 15 cases (C, S, Si and H), rev-vdW-DF2 was off by a mean 0.29 eV (23% of their mean size), and by 56% in the changes between them, which missed our mark. The first figure is 25% in RPBE, 25% in BEEF-vdW and 30% in r²SCAN+rVV10. Those on a lattice site were off by 0.70 eV (50%) and 0.75 eV (79%), against measurements that we had marked beforehand as weak.", "In random samples, the differences between a case's states and tops moved by a mean 0.01 eV (1% of their mean size) and at most 0.10 eV, in 174 cases, with two more k-points each way in rev-vdW-DF2. Lone atoms' formation energies then moved by a mean 0.01 eV (1% of their mean size) and at most 0.14 eV, in 171 cases. The Bader charges' grid wasn't tested.", "Our DFT code, a second code with its own datasets, differed on the energies between states and tops by a mean 0.02 eV (1% of their mean size) and at most 0.14 eV, in 122 cases, and in r²SCAN+rVV10 by a mean 0.02 eV (1% of their mean size) and at most 0.15 eV, in 122 cases. It didn't repeat the formation energies.", "On lattice sites, a larger slab moved those differences in rev-vdW-DF2 by a mean 0.11 eV (13% of their mean size) and at most 0.53 eV, in 18 cases, and the formation energies by a mean 0.09 eV (5% of their mean size) and at most 0.59 eV, in 20 cases.", "Between the atoms, a larger slab moved those differences in rev-vdW-DF2 by a mean 0.08 eV (4% of their mean size) and at most 0.37 eV, in 9 cases, and the formation energies by a mean 0.05 eV (4% of their mean size) and at most 0.20 eV, in 9 cases.", "With three times the starts, on the same potential, 1 of 119 states and 1 of 15 tops were new or over 0.05 eV lower."], "sites": [{"site_under_the_outermost_atoms_Å": 0.0, "the_guest_lies": "in the site", "formation_energy_eV": {"rev-vdW-DF2": -0.86, "RPBE": -0.79, "BEEF-vdW": -0.8, "r²SCAN+rVV10": -0.94, "range": "0.15 eV, 18% of their mean size", "signs": "agree"}, "energy_over_that_at_4.8_Å_eV": {"rev-vdW-DF2": -1.39, "RPBE": -1.36, "BEEF-vdW": -1.33, "r²SCAN+rVV10": -1.36, "range": "0.06 eV, 4% of their mean size", "signs": "agree"}, "in_rev-vdW-DF2": {"move_off_the_site_Å": 0.04, "height_over_the_clean_face's_outermost_atoms_Å": 0.01, "nearest_neighbours_Å": {"Ta": [2.02, 2.05, 2.12]}, "bader_charge_e": -1.22, "largest_move_of_a_film_atom_Å": 0.06, "it_and_its_neighbours_Å": "O 0.00 0.00 0.01; Ta 1.68 0.65 -0.90; Ta -0.15 -1.95 -0.58; Ta -1.61 0.57 -1.24"}}, {"site_under_the_outermost_atoms_Å": 0.8, "the_guest_lies": "in the site", "formation_energy_eV": {"rev-vdW-DF2": -0.3, "RPBE": -0.24, "BEEF-vdW": -0.29, "r²SCAN+rVV10": -0.39, "range": "0.15 eV, 49% of their mean size", "signs": "agree"}, "energy_over_that_at_4.8_Å_eV": {"rev-vdW-DF2": -0.83, "RPBE": -0.81, "BEEF-vdW": -0.82, "r²SCAN+rVV10": -0.81, "range": "0.02 eV, 2% of their mean size", "signs": "agree"}, "in_rev-vdW-DF2": {"move_off_the_site_Å": 0.01, "height_over_the_clean_face's_outermost_atoms_Å": -0.84, "nearest_neighbours_Å": {"Ta": [2.04, 2.18, 2.19, 2.26]}, "bader_charge_e": -1.28, "largest_move_of_a_film_atom_Å": 0.08, "it_and_its_neighbours_Å": "O 0.00 0.00 -0.84; Ta -1.76 1.04 -0.89; Ta -0.70 -2.03 -1.24; Ta 0.74 0.02 -2.90; Ta 1.71 1.45 -0.54"}}, {"site_under_the_outermost_atoms_Å": 2.4, "the_guest_lies": "in the site", "formation_energy_eV": {"rev-vdW-DF2": 0.52, "RPBE": 0.58, "BEEF-vdW": 0.53, "r²SCAN+rVV10": 0.4, "range": "0.18 eV, 35% of their mean size", "signs": "agree"}, "energy_over_that_at_4.8_Å_eV": {"rev-vdW-DF2": -0.01, "RPBE": 0.01, "BEEF-vdW": 0.0, "r²SCAN+rVV10": -0.02, "range": "0.03 eV, of values near zero", "signs": "too near zero to tell"}, "in_rev-vdW-DF2": {"move_off_the_site_Å": 0.02, "height_over_the_clean_face's_outermost_atoms_Å": -2.37, "nearest_neighbours_Å": {"Ta": [2.05, 2.12, 2.18, 2.19, 2.32]}, "bader_charge_e": -1.29, "largest_move_of_a_film_atom_Å": 0.06, "it_and_its_neighbours_Å": "O 0.00 0.00 -2.37; Ta 1.70 0.65 -3.32; Ta 0.74 -0.71 -0.52; Ta -1.66 0.43 -3.72; Ta -0.21 -2.12 -2.90; Ta -0.75 1.85 -1.19"}}, {"site_under_the_outermost_atoms_Å": 4.8, "the_guest_lies": "in the site", "formation_energy_eV": {"rev-vdW-DF2": 0.53, "RPBE": 0.57, "BEEF-vdW": 0.53, "r²SCAN+rVV10": 0.42, "range": "0.15 eV, 29% of their mean size", "signs": "agree"}, "in_rev-vdW-DF2": {"move_off_the_site_Å": 0.01, "height_over_the_clean_face's_outermost_atoms_Å": -4.79, "nearest_neighbours_Å": {"Ta": [2.06, 2.21, 2.21, 2.22, 2.22]}, "bader_charge_e": -1.31, "largest_move_of_a_film_atom_Å": 0.05, "it_and_its_neighbours_Å": "O 0.00 0.00 -4.79; Ta 1.70 0.64 -5.77; Ta -1.66 0.43 -6.18; Ta -0.21 -2.13 -5.35; Ta 0.69 -0.80 -2.85; Ta -0.75 1.76 -3.67"}}], "doubts": ["Some of these results are doubtful; see the notes after them."], "notes_on_the_results": {"doubts": ["The state at 2.4 Å isn't the lowest that was found. A structure with the guest over 2.4 Å from the site lies 0.10 eV lower, in rev-vdW-DF2 on the structures' mesh, and such structures weren't sought for themselves."]}, "run_times": ["rev-vdW-DF2 single points on a crystal at several volumes in VASP (6 atoms): 472 s on 16 vCPUs (AMD EPYC).", "RPBE single points on a crystal at several volumes in VASP (6 atoms): 100 s on 16 vCPUs (AMD EPYC).", "BEEF-vdW single points on a crystal at several volumes in VASP (6 atoms): 478 s on 16 vCPUs (AMD EPYC).", "r²SCAN+rVV10 single points on a crystal at several volumes in VASP (6 atoms): 345 s on 16 vCPUs (Intel Xeon).", "a search with the learned potential PET-MAD, 5 runs (90 atoms): 41 to 92 s each on 16 vCPUs (AMD EPYC, Intel Xeon).", "rev-vdW-DF2 relaxation of a slab in VASP, with the learned potential PET-MAD choosing the steps, 8 runs (90 atoms): 694 to 1,149 s each on 16 vCPUs (AMD EPYC, Intel Xeon).", "rev-vdW-DF2 single point on a slab in VASP, with Bader's charges by critic2, 5 runs (90 atoms): 801 to 1,404 s each on 16 vCPUs (AMD EPYC, Intel Xeon).", "RPBE, BEEF-vdW and r²SCAN+rVV10 single points on a slab in VASP, 5 runs (90 atoms): 4,079 to 6,370 s each on 16 vCPUs (AMD EPYC, Intel Xeon).", "rev-vdW-DF2 test for spin in VASP, 5 runs (90 atoms): 1,223 to 1,610 s each on 16 vCPUs (AMD EPYC, Intel Xeon).", "rev-vdW-DF2 relaxation of a molecule, and its single points in four functionals, in VASP, 3 runs (2 to 4 atoms): 132 to 209 s each on 16 vCPUs (AMD EPYC, Intel Xeon)."]}